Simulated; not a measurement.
{"formula": "Gd4GaSbS9", "space_group": "Aea2", "property": "relaxed structure and ground state", "method": {"name": "LAK", "program": "VASP 6.6.1", "in_general": "The crystal is relaxed with density functional theory in VASP, a plane-wave PAW code, using LAK, a meta-GGA functional, with spin. DFT starts from a learned potential's guess (PET-MAD or PET-OMat) where that lies near the starting structure, and from the starting structure too where the guess goes far. A few collinear magnetic orders are tried wherever a moment survives, and the relaxation keeps the starting symmetry unless such an order lowers it. All this is at 0 K, for perfectly ordered crystals, without zero-point energy, spin–orbit coupling, a Hubbard U or long-range dispersion forces. VASP gives the energies, forces and stresses, and our own optimiser moves the atoms and the cell, with the stress corrected for the finite cutoff."}, "values": {"volume_Å3_per_atom": 23.52, "density_g_per_cm3": 5.22, "formation_energy_eV_per_atom": -1.754, "band_gap_eV": 2.81, "least_direct_gap_eV": 2.81, "magnetic_order": "antiferromagnetic", "net_spin_moment_μB_per_formula_unit": 0.0, "largest_atomic_spin_moment_μB": 7.0}, "structure": {"cell": {"a": 13.758, "b": 14.219, "c": 14.431}, "sites": [["Gd", "8b", 0.0977, 0.1702, 0], ["Gd", "8b", 0.1041, 0.1102, 0.4535], ["Gd", "8b", 0.1887, 0.1651, 0.7189], ["Gd", "8b", 0.1909, 0.3898, 0.4912], ["Ga", "8b", 0.0891, 0.3948, 0.2265], ["Sb", "8b", 0.1153, 0.4238, 0.7644], ["S", "4a", 0, 0, 0.0068], ["S", "4a", 0, 0, 0.636], ["S", "8b", 0.0148, 0.1893, 0.8178], ["S", "8b", 0.0716, 0.2549, 0.5735], ["S", "8b", 0.0816, 0.0932, 0.2577], ["S", "8b", 0.0996, 0.4112, 0.9341], ["S", "8b", 0.1859, 0.3011, 0.1328], ["S", "8b", 0.1968, 0.4839, 0.3134], ["S", "8b", 0.2454, 0.2307, 0.3879], ["S", "8b", 0.246, 0.0581, 0.0699]], "relaxed_in": "LAK", "starting_structure": "a measured one from the Crystallography Open Database", "before_relaxation": {"space_group": "Aea2", "cell": {"a": 13.573, "b": 13.896, "c": 14.098}, "sites": [["Gd", "8b", 0.101, 0.172, 0], ["Gd", "8b", 0.1039, 0.1115, 0.4466], ["Gd", "8b", 0.1817, 0.1657, 0.7164], ["Gd", "8b", 0.1859, 0.3907, 0.4893], ["Ga", "8b", 0.0923, 0.3948, 0.2267], ["Sb", "8b", 0.1127, 0.4204, 0.7597], ["S", "4a", 0, 0, 0.0077], ["S", "4a", 0, 0, 0.6365], ["S", "8b", 0.0072, 0.1948, 0.8212], ["S", "8b", 0.0677, 0.253, 0.5746], ["S", "8b", 0.0815, 0.0936, 0.2481], ["S", "8b", 0.0994, 0.41, 0.9325], ["S", "8b", 0.19, 0.3021, 0.1313], ["S", "8b", 0.1973, 0.4885, 0.314], ["S", "8b", 0.2459, 0.2342, 0.3832], ["S", "8b", 0.249, 0.0572, 0.0691]]}}, "measured": ["Measured at an unlisted temperature: a = 13.573 Å, b = 13.896 Å and c = 14.098 Å (Chen et al., Journal of the American Chemical Society, 2011; COD 4105841). The relaxed volume is 6.2% larger. In the measured cell, the relaxed fractional coordinates put every atom within 0.15 Å of its measured place."], "notes_on_the_results": {"notes": ["Relaxed Gd₄GaSbS₉: space group Aea2, 60 atoms in the primitive cell, 23.52 Å³ per atom, 5.22 g/cm³", "Neighbours: Gd1 has 7 S (6 at 2.77 to 2.93 and 1 at 3.56 Å) [1 more S at 3.88 Å]. Gd2 has 7 S (6 at 2.73 to 2.85 and 1 at 3.38 Å) [2 more S at 3.83 to 3.85 Å]. Gd3 has 8 S (6 at 2.76 to 2.94 and 2 at 3.37 to 3.70 Å). Gd4 has 7 S at 2.75 to 3.07 Å. Ga has 4 S (1 at 2.28, 2 at 2.32 and 1 at 2.33 Å) [GaS₄ tetrahedron, angles 105 to 113°]. Sb has 4 S at 2.45 to 2.81 Å [SbS₄, all to one side, with angles of 82 to 162°]. S1 has 4 Gd (2 at 2.77 and 2 at 3.07 Å). S2 has 2 Ga at 2.33 Å (112° apart) and 4 Gd (2 at 3.38 and 2 at 3.70 Å). S3 has 1 Ga at 2.28 Å and 2 Gd at 2.81 and 2.88 Å. S4 and S9 have 4 Gd at 2.73 to 2.94 Å. S5 has 2 Sb at 2.45 and 2.72 Å and 2 Gd at 2.85 and 3.37 Å. S6 has 1 Sb at 2.47 Å and 4 Gd (3 at 2.83 to 3.01 and 1 at 3.56 Å). S7 has 1 Ga at 2.32 Å and 3 Gd (1 at 2.87, 1 at 2.93 and 1 at 2.94 Å). S8 has 1 Ga at 2.32 Å, 1 Sb at 2.81 Å and 2 Gd at 2.89 and 2.92 Å. S10 has 4 Gd (1 at 2.75, 1 at 2.76 and 2 at 2.78 Å). The shortest Gd–Sb distance is 3.81 Å, Sb–Sb 3.84 Å, Ga–Ga 3.87 Å and Gd–Ga 3.92 Å.", "Formation energy: −1.754 eV per atom, from ferromagnetic hcp Gd (space group P6_3/mmc), α-Ga (space group Cmce), rhombohedral Sb (space group R-3m) and orthorhombic S₈ (space group Fddd).", "Magnetism: antiferromagnetic, with no net moment. Spins are parallel out to 4.06 Å, and opposed in all of the Gd2–Gd3 pairs at 4.08 Å and in none of the Gd2–Gd4 pairs at 4.19 Å. The pairs that S bridges at over 140° are Gd–S–Gd at 5.33 to 6.29 Å (145 to 176°), all opposed. The moments within atomic spheres, whose radii are about 0.4 of each atom's shortest bond and so grow with it, are Gd1 ±7.00, Gd2 ±6.99, Gd3 ±7.00, Gd4 ±7.00 μB. A doubled cell would be over our limit of 80 atoms, so spins that are one cell apart were parallel in every start.", "This is the lowest state found from ten collinear starts. On the structure relaxed from parallel spins, rougher runs with fewer k-points give the states these energies in meV per Gd, by the share of pairs that are opposed: this order (none of Gd1–Gd4 at 4.06 Å, all of Gd2–Gd3 at 4.08 Å, none of Gd2–Gd4 at 4.19 Å, all of Gd3–Gd4 at 5.33 Å, all at 5.37 Å and all of Gd1–Gd1 at 5.54 Å), −1.6; none of Gd1–Gd4 at 4.06 Å, none of Gd2–Gd3 at 4.08 Å, all of Gd2–Gd4 at 4.19 Å, all of Gd3–Gd4 at 5.33 Å, all at 5.37 Å and all of Gd1–Gd1 at 5.54 Å, −1.6; none of Gd1–Gd4 at 4.06 Å, all of Gd2–Gd3 at 4.08 Å, all of Gd2–Gd4 at 4.19 Å, all of Gd3–Gd4 at 5.33 Å, all at 5.37 Å and all of Gd1–Gd1 at 5.54 Å, −1.5; parallel, 0. With the full k-points, and relaxed only where that promised a gain, this state lies 1.6 meV per Gd below parallel spins. Relaxing this order promised next to no gain, so its structure is the one to which the parallel start relaxed. The list leaves out further states, from −1.1 up.", "Band gap (LAK): 2.81 eV, direct, at the zone-boundary point k = (0, 0, 1). Here k is in the reciprocal axes of the conventional cell."]}, "run_times": {"this_calculation": ["The learned potential PET-OMat, first guess at the structure, which DFT may not use (60 atoms): 10 s on 4 vCPUs (Intel Xeon).", "VASP, LAK single point, 13 runs (60 atoms, spin-polarised): from 37 min (4 k-points, light settings) to 4.1 h (16 k-points) on 16 vCPUs, summing to 17 h.", "VASP, LAK single point (60 atoms, 16 k-points, spin-polarised): 74 min on 32 vCPUs (AMD EPYC).", "The learned potential PET-OMat, finite-difference Hessian to precondition DFT's relaxation (60 atoms): 17 s on 4 vCPUs (Intel Xeon).", "VASP, LAK relaxation (60 atoms, 4 k-points, spin-polarised, 9 steps): 5.0 h on 32 vCPUs (AMD EPYC).", "VASP, LAK single point with band energies (60 atoms, 16 k-points, bands at 79 k-points, spin-polarised): 7.2 h on 32 vCPUs (Intel Xeon).", "Together these used 694 vCPU-hours."]}}